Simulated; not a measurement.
{"formula": "CsPbBr3", "space_group": "Pnma", "property": "relaxed structure and ground state", "method": {"name": "HSEsol", "program": "dft", "in_general": "The crystal is relaxed with density functional theory in a plane-wave PAW code, using HSEsol, a hybrid of PBEsol with a quarter of exact exchange at short range, with spin. DFT starts from a learned potential's guess (PET-MAD or PET-OMat) where that lies near the starting structure, and from the starting structure too where the guess goes far. A few collinear magnetic orders are tried wherever a moment survives, and the relaxation keeps the starting symmetry unless such an order lowers it. All this is at 0 K, for perfectly ordered crystals, without zero-point energy, spin–orbit coupling, a Hubbard U or long-range dispersion forces. Here r²SCAN relaxes each crystal first and searches its magnetic orders. HSEsol then relaxes it again on a coarser k-mesh, and its energy is corrected to the usual mesh by the change that r²SCAN shows between the two. In HSE06, where we tested it, that leaves an error of about 2 meV per atom in an insulator, and up to 20 in a metal. Where both functionals give a crystal no moments and a gap of over 0.15 eV, and r²SCAN shows that the coarser mesh displaces its structure, that is corrected in the same way.", "caveats": ["Spin–orbit coupling, which is left out, may narrow this gap. In our tests on 186 insulators with lead, pooled over methods from PBE and r²SCAN to hybrids and G₀W₀, it took 0.3 eV off the gap in the median, and up to 1.4.", "HSEsol keeps HSE06's screening length, which HSE06's authors chose partly by its agreement with 13 solids' measured band gaps, and this crystal may have been among them."]}, "values": {"volume_Å3_per_atom": 39.09, "density_g_per_cm3": 4.93, "formation_energy_eV_per_atom": -1.404, "band_gap_eV": 2.49, "least_direct_gap_eV": 2.49, "magnetic_order": "none"}, "structure": {"cell": {"a": 8.385, "b": 11.639, "c": 8.011}, "sites": [["Cs", "4c", 0.0653, 0.25, 0.479], ["Pb", "4a", 0, 0, 0], ["Br", "4c", 0.4867, 0.25, 0.5762], ["Br", "8d", 0.2029, 0.5391, 0.6988]], "relaxed_in": "HSEsol", "starting_structure": "a measured one from the Crystallography Open Database", "before_relaxation": {"space_group": "Pnma", "cell": {"a": 8.244, "b": 11.735, "c": 8.198}, "sites": [["Cs", "4c", 0.031, 0.25, 0.493], ["Pb", "4a", 0, 0, 0], ["Br", "4c", 0.4963, 0.25, 0.5455], ["Br", "8d", 0.2065, 0.5239, 0.7061]]}}, "measured": ["Measured at an unlisted temperature: a = 8.244 Å, b = 11.735 Å and c = 8.198 Å (Stoumpos et al., Crystal Growth & Design, 2013; COD 4510745). The relaxed volume is 1.4% smaller. In the measured cell, the relaxed fractional coordinates put every atom within 0.31 Å of its measured place."], "notes_on_the_results": {"notes": ["Relaxed CsPbBr₃: space group Pnma, 20 atoms in the primitive cell, 39.09 Å³ per atom, 4.93 g/cm³", "Neighbours: Cs has 9 Br (8 at 3.62 to 3.97 and 1 at 4.50 Å) [1 more Br at 4.91 Å]. Pb has 6 Br (2 at 2.98 and 4 at 2.99 Å) [PbBr₆ octahedron]. Br1 has 2 Pb at 2.98 Å (156° apart) and 3 Cs (2 at 3.62 and 1 at 4.50 Å). Br2 has 2 Pb at 2.99 Å (152° apart) and 3 Cs (1 at 3.62, 1 at 3.85 and 1 at 3.97 Å).", "DFT ends in this structure both from the starting structure and from a learned potential's guess.", "Formation energy: −1.404 eV per atom, from bcc Cs (space group Im-3m), fcc Pb (space group Fm-3m) and solid Br₂ (space group Cmce).", "Magnetism: no moments.", "r²SCAN had relaxed the crystal to 40.55 Å³ per atom.", "Band gap (HSEsol): 2.49 eV, direct, at Γ. Spin–orbit coupling, which is left out, may narrow this gap. In our tests on 186 insulators with lead, pooled over methods from PBE and r²SCAN to hybrids and G₀W₀, it took 0.3 eV off the gap in the median, and up to 1.4. On this structure r²SCAN's gap is 2.33 eV, and direct."]}, "run_times": {"this_calculation": ["r²SCAN single point, 3 runs (20 atoms): from 11 s (8 k-points) to 44 s (18 k-points, spin-polarised) on 4 vCPUs (AMD EPYC), summing to 97 s.", "r²SCAN single point (20 atoms, 72 k-points): 8 s on 16 vCPUs (AMD EPYC).", "r²SCAN relaxation, 2 runs (20 atoms): 37 s (18 k-points, 8 steps) and 43 s (72 k-points, 3 steps) on 16 vCPUs.", "r²SCAN relaxation (20 atoms, 8 k-points, 7 steps): 66 s on 4 vCPUs (AMD EPYC).", "HSEsol relaxation (20 atoms, 8 k-points, 7 steps): 11 min on 16 vCPUs (AMD EPYC).", "r²SCAN single point with band energies (20 atoms, 18 k-points, bands at 47 k-points): 18 s on 16 vCPUs (AMD EPYC).", "r²SCAN single point with band energies (20 atoms, 18 k-points, bands at 4 k-points): 13 s on 4 vCPUs (AMD EPYC).", "HSEsol single point (20 atoms, 18 k-points): 64 s on 32 vCPUs (AMD EPYC).", "Together these used 4.2 vCPU-hours."]}}